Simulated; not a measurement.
{"formula": "C7H5FeNO5", "space_group": "P2_1/c", "property": "effective masses", "method": {"name": "r²SCAN+rVV10 without spin–orbit coupling or phonons, as the bare bands' conductivity masses, averaged over each edge's carriers at 300 K", "program": "The DFT code and BoltzTraP2 26.3.1"}, "notes": ["A carrier's mass is the harmonic mean over directions.", "The distance to the next band is the least at one k-point, among the states within 0.1 eV of the edge.", "A density-of-states mass is that of one band with both spins which would hold as many carriers.", "The moments are held in their order, which a real crystal may have lost at 300 K. Another order, even of nearly the same energy, can halve or double a heavy mass.", "Coordinates of k are in the reciprocal axes of the conventional cell.", "The remaining notes are on the crystal's structure and ground state.", "Without a U, the gap in r²SCAN+rVV10 of a compound with moments on an open d shell can be several times too narrow.", "r²SCAN+rVV10 can choose the wrong magnetic order, or give one to a crystal that really has none."], "caution": "Some of these results are doubtful; see the notes after them.", "structure": {"cell": {"a": 8.42, "b": 10.546, "c": 8.175, "beta": 94.33}, "sites": [["N", "4e", 0.1429, 0.0659, 0.2974], ["H", "4e", 0.0119, 0.738, 0.9075], ["H", "4e", 0.0195, 0.5356, 0.6141], ["H", "4e", 0.2655, 0.6868, 0.0806], ["H", "4e", 0.4494, 0.6399, 0.8538], ["H", "4e", 0.4831, 0.663, 0.6742], ["Fe", "4e", 0.3662, 0.0778, 0.1996], ["C", "4e", 0.0116, 0.6816, 0.018], ["C", "4e", 0.0082, 0.0289, 0.2154], ["C", "4e", 0.1333, 0.1409, 0.4301], ["C", "4e", 0.1408, 0.5732, 0.2484], ["C", "4e", 0.1507, 0.6515, 0.1112], ["C", "4e", 0.2818, 0.5445, 0.3631], ["C", "4e", 0.2891, 0.1782, 0.5129], ["O", "4e", 0.2642, 0.0374, 0.9729], ["O", "4e", 0.2918, 0.2339, 0.6488], ["O", "4e", 0.4073, 0.6074, 0.3477], ["O", "4e", 0.4127, 0.6169, 0.7416], ["O", "4e", 0.4133, 0.1486, 0.4408]], "relaxed_in": "r²SCAN+rVV10", "starting_structure": "a measured one from the Crystallography Open Database"}, "values": {"electron_mass_mₑ": 3.3, "electron_masses_by_direction_mₑ": {"along a": 1.2, "normal to the ab plane": 19, "along b": 33}, "electron_density_of_states_mass_mₑ": 5.0, "effective_density_of_conduction_states_at_300_K_per_cm3": 2.8e+20, "conduction_bottom_at": "Γ", "distance_to_the_next_conduction_band_of_its_spin_eV": 0.0, "distance_to_the_conduction_bottom_of_the_other_spin_eV": 0.23, "hole_mass_mₑ": 18, "hole_masses_by_direction_mₑ": {"at 16° from [10−1]": 9.7, "at 18° from [101]": 24, "along b": 43}, "hole_density_of_states_mass_mₑ": 9.7, "effective_density_of_valence_states_at_300_K_per_cm3": 7.6e+20, "valence_top_at": "zone-boundary point k = (0.5, 0, 0)", "distance_to_the_next_valence_band_of_its_spin_eV": 0.0, "distance_to_the_valence_top_of_the_other_spin_eV": 1.37}, "ground_state": {"method": "r²SCAN+rVV10", "program": "dft", "energy_above_hull_meV_per_atom": 179, "magnetic_order": "ferromagnetic"}, "notes_on_the_results": {"notes": ["The gap of these bands, 0.32 eV, is well under HSE06's, 1.51, but HSE06 can overstate the gaps of such compounds, so either may be the nearer.", "The real crystal may be a metal, without these band edges.", "The remaining notes are on the crystal's structure and ground state.", "Its volume ends 10% smaller than in the measured structure from which it began."], "on_the_method": {"known_error": "We have no test on magnets or on bands as narrow as its electrons' and holes', whose masses depend strongly on the functional, and whose real carriers often hop as small polarons."}}, "run_times": {"this_property": ["r²SCAN+rVV10 single point with band energies, 8 runs (76 atoms, 72 k-points, spin-polarised): from 52 s (bands at 12 k-points) to 5.3 min (bands at 160 k-points) on 16 vCPUs (AMD EPYC), summing to 23 min.", "BoltzTraP2, band interpolation and Boltzmann transport (76 atoms, 10 bands, 441 irreducible k-points): 12 s on 4 vCPUs (AMD EPYC).", "Together these used 6.1 vCPU-hours."]}}